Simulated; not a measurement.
{"formula": "NiO2", "space_group": "P-3m1", "property": "surface energy and band edges", "of": {"face": "(0 0 0 1)", "termination": "O, with Ni at 0.94 Å beneath it as cut"}, "method": {"name": "r²SCAN+U+rVV10 (U = 2.4 eV on Ni) on a slab, with HSE06 for the band edges that are marked so", "program": "dft", "known_error": "In our tests on ten faces, ionisation energies were on average 0.4 eV off in HSE06 and 0.8 in r²SCAN, and up to 1.1 and 1.7 too low (MgO), and seven faces' affinities 0.3 and 0.4 eV off on average, and up to 0.9 and 1.2; the surface energy is untested. No slab in those tests had a U."}, "notes": ["Layers, chains or molecules can stay where the learned potential left them, with forces under the limit, so the outer atoms' moves are unsure.", "The cut breaks no bond between nearest neighbours.", "With a U, the d or f electrons at a face may have several states, and no other was sought.", "The slab is bare and stoichiometric. A learned potential (PET-OMat) chose its cut and starting positions, from which r²SCAN+U+rVV10 relaxed it, with its middle held. A reconstruction may have been missed.", "The remaining notes are on the crystal's structure and ground state.", "In a compound of low-spin Fe, Co or Ni without moments, the gap in r²SCAN+U+rVV10 can be too wide as well as too narrow."], "caution": "Some of these results are doubtful; see the notes after them.", "values": {"surface_energy_J_per_m2": 0.2, "cleavage_energy_meV_per_A2": 25.0, "ionisation_energy_eV": 8.73, "electron_affinity_eV": 7.24, "ionisation_energy_hse06_eV": 9.41, "electron_affinity_hse06_eV": 6.92, "gap_at_face_eV": 1.49, "tensile_surface_stress_averaged_over_directions_N_per_m": 0.2, "outer_atoms_move_out_from_slab_middle_A": {"O": 0.0}}, "structure": {"cell": {"a": 2.77, "c": 4.35}, "sites": [["Ni", "1a", 0, 0, 0], ["O", "2d", "1/3", "2/3", 0.2171]], "relaxed_in": "r²SCAN+U+rVV10 (U = 2.4 eV on Ni)", "starting_structure": "a calculated one from the Materials Project", "slab": {"atoms": 18, "thickness_A": 26.1, "surface_cell": {"a": 2.77, "b": 2.77, "gamma": 120.0}}}, "ground_state": {"method": "r²SCAN+U+rVV10", "program": "dft", "energy_above_hull_meV_per_atom": 156, "magnetic_order": "none"}, "notes_on_the_results": {"notes": ["The band edges in HSE06 rest on its gap for the crystal, of 2.49 eV. If this gap lies between the filled and the empty d levels of Ni, HSE06 may overstate it, since in pyrite it sets such levels over 1 eV farther apart than GW does (Zhang and Jiang, 2021, Front. Chem. 9, 747972)."]}, "run_times": {"this_property": ["The learned potential PET-OMat, first guess at the structure, which DFT may not use (3 atoms): 5 s on 4 vCPUs (AMD EPYC).", "The learned potential PET-OMat, screening and relaxations of candidate slabs (at most 128 atoms, 12 faces): 77 s on 16 vCPUs (AMD EPYC).", "r²SCAN+U+rVV10 relaxation in a fixed cell, 2 runs (36 k-points, cell with vacuum): 5 s (12 atoms, 3 steps) and 8 s (18 atoms, 2 steps) on 4 vCPUs (AMD EPYC).", "r²SCAN+U+rVV10 single point, 4 runs: from 4 s (3 atoms, 384 k-points) to 7 s (18 atoms, 64 k-points, cell with vacuum) on 4 vCPUs (AMD EPYC), summing to 21 s.", "r²SCAN+U+rVV10 single point with band energies (18 atoms, 64 k-points, bands at 26 k-points, cell with vacuum): 7 s on 16 vCPUs (AMD EPYC).", "r²SCAN+U+rVV10 single point with band energies, 2 runs (3 atoms, bands at 1 k-point): 4 s (600 k-points) and 4 s (320 k-points) on 4 vCPUs (AMD EPYC).", "HSE06 single point with band energies (3 atoms, 600 k-points, bands at 4 k-points): 8 s on 16 vCPUs (AMD EPYC).", "HSE06 single point (12 atoms, 25 k-points, cell with vacuum): 13 s on 16 vCPUs (AMD EPYC).", "Together these used 31 vCPU-minutes."]}}